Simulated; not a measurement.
{"formula": "CsPb(HF2)3", "space_group": "R-3", "property": "refractive index and optical absorption", "method": {"name": "r²SCAN by independent particles, moved to HSE06's gap, without excitons, local fields, phonons or spin–orbit coupling", "program": "dft", "known_error": "In our tests on 54 crystals with direct gaps over 1.2 eV, it missed the refractive index measured below the gap by 3% on average, while Abbe numbers were about a quarter too high, and absorption near the edge was often only half the measured."}, "notes": ["The onsets share the error of HSE06's gap. In our tests on ten halides of Tl or Pb, HSE06 without spin–orbit coupling missed the measured gap by 0.3 eV on average, either way.", "In our tests on five halides of Tl or Pb, HSE06's gap with the coupling was 0.4 to 1.0 eV narrower than the measured one.", "Coordinates of k are in the reciprocal axes of the conventional cell.", "The remaining notes are on the crystal's structure and ground state.", "Without spin–orbit coupling, the gap in r²SCAN of a halide of Tl or Pb is typically about 10% too narrow.", "With spin–orbit coupling a gap in r²SCAN is usually too narrow, so it needn't be nearer the real one than the gap without."], "caution": "Some of these results are doubtful; see the notes after them.", "structure": {"cell": {"a": 8.159, "c": 8.879}, "sites": [["Cs", "3a", 0, 0, 0], ["Pb", "3b", 0, 0, 0.5], ["H", "9e", 0.5, 0, 0], ["F", "18f", 0.01, 0.231, 0.3151]], "relaxed_in": "r²SCAN", "starting_structure": "a calculated one from the Alexandria database"}, "values": {"refractive_index_at_long_wavelengths": 1.51, "electronic_permittivity": 2.29, "refractive_index_at_589_nm": 1.53, "refractive_index_at_589_nm_by_polarisation": {"across c": 1.53, "along c": 1.52}, "birefringence_at_long_wavelengths": 0.011, "birefringence_at_589_nm": 0.012, "abbe_number": 51, "onset_of_direct_absorption_at_1_per_μm_eV": 6.84, "onset_above_band_gap_eV": 0.13, "onset_of_direct_absorption_at_10_per_μm_eV": 6.84, "direct_absorption_at_589_nm_per_μm": 0, "efficiency_of_an_ideal_solar_cell_0.5_μm_thick_by_direct_absorption_percent": 0.0}, "ground_state": {"method": "r²SCAN", "program": "dft", "energy_above_hull_meV_per_atom": 56, "magnetic_order": "none"}, "notes_on_the_results": {"notes": ["Every transition is moved up by 0.94 eV, which makes the least direct gap 6.84 eV, as in HSE06. The band gap in HSE06 is 6.70 eV, and without phonons nothing is absorbed between the two.", "The transition across r²SCAN's least direct gap, at the zone-boundary point k = (0.5, 0.5, 0), is allowed: its Kane energy 2|p|²/m is 2.33 eV, as a mean over polarisations (3.4 across c and 0.25 along c).", "Up to 14 eV, the mean ε₂, smoothed by 0.1 eV, has peaks of 3.4 at 7.0 eV, 2.6 at 9.1 eV, 1.2 at 10.4 eV and 2.0 at 13.2 eV.", "Spin–orbit coupling, which is left out, narrows the least direct gap by 0.97 eV, and may move the onsets by as much."]}, "run_times": {"this_property": ["HSE06 single point with band energies (11 atoms, 54 k-points, bands at 4 k-points): 15 s on 16 vCPUs (Intel Xeon).", "r²SCAN single point with independent-particle optics (11 atoms, 5×5×5 k-mesh, 73 bands, k·p interpolation between the k-points): 26 s on 4 vCPUs (Intel Xeon).", "r²SCAN single point with independent-particle optics (11 atoms, 5×5×5 k-mesh, 1 k-point for the optics, 25 empty bands): 10 s on 4 vCPUs (Intel Xeon).", "Together these used 6.4 vCPU-minutes."]}}